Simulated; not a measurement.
{"formula": "TlNiS", "space_group": "P2_1/c", "property": "orbital make-up of the electronic states", "method": {"name": "r²SCAN+rVV10, with Löwdin's projections of the states", "program": "our DFT code", "known_error": "In our tests on 61 crystals, our DFT code and VASP agreed within 0.05 eV on a centre and 1 point on a share nine times in ten, but another choice of orbitals often changes a share by 10 to 60% of itself, and typically moves a centre by 0.1 eV, or by 0.3 for an early metal's d and 0.7 for a metal's p."}, "notes": ["Our DFT code projects the states on free atoms' orbitals, made orthogonal by Löwdin's method, and our own script averages over energy, so counts and shares are approximate.", "A shell's centre is the mean energy of the middle 80% of its filled states, over all its element's atoms, and its marks are the means around their 10% and 90% points. Its count includes its share of the bonds, so a formally empty shell has one too.", "Energies are from the Fermi level, and states are counted down to −12 eV, or −17 for Tl 6s, Tl 6p and S 3p. A shell may have gaps between its marks, so its centre is a mean and needn't be a level. Weight in a distant band can pull a mark far out, and the centre too.", "Densities of states are of both spins, and are converged to about 5%, except beside narrow peaks and in dips. Those at the Fermi level are averaged over about 0.1 eV, so beside a steep edge they take in its tail.", "The rest of the states lies in shells that aren't named, such as most elements' outer s, or in no orbital, as between the atoms. Most metals' empty p shells aren't projected on, so their neighbours' counts and shares take in part of that weight.", "These states are calculated without spin–orbit coupling, which would split Tl 6p."], "caution": "The crystal's structure or ground state is in some doubt; see the notes after the results.", "structure": {"cell": {"a": 6.108, "b": 6.221, "c": 7.49, "beta": 119.95}, "sites": [["Tl", "4e", 0.1428, 0.0935, 0.3634], ["Ni", "4e", 0.4605, 0.6475, 0.3868], ["S", "4e", 0.3649, 0.6485, 0.6292]], "relaxed_in": "r²SCAN+rVV10", "starting_structure": "a calculated one from the Alexandria database"}, "values": {"filled_shells": {"Tl 6s": {"electrons_per_atom": 1.8, "centre_eV": -5.66, "lower_mark_eV": -7.7, "upper_mark_eV": -2.2}, "Tl 6p": {"electrons_per_atom": 1.2, "centre_eV": null, "lower_mark_eV": null, "upper_mark_eV": -1.0}, "Ni 3d": {"electrons_per_atom": 8.8, "centre_eV": -1.94, "lower_mark_eV": -4.4, "upper_mark_eV": -0.8}, "S 3p": {"electrons_per_atom": 4.6, "centre_eV": -4.4, "lower_mark_eV": -6.8, "upper_mark_eV": -1.1}}, "states_at_the_fermi_level_per_eV_per_atom": 0.051, "mean_states_per_eV_per_atom_in_ranges_from_the_fermi_level": {"−1.5 to 0 eV": 0.91, "−0.3 to 0 eV": 0.32, "0 to 0.3 eV": 0.096, "0 to 1.5 eV": 0.35}, "shares_at_the_fermi_level_percent": {"Ni 3d": 50, "S 3p": 31, "Tl 6p": 8, "Tl 6s": 3, "the rest": 8}, "states_at_the_fermi_level_per_eV_per_atom_of_its_element": {"Tl 6s": 0.004, "Tl 6p": 0.013, "Ni 3d": 0.078, "S 3p": 0.047}}, "ground_state": {"method": "r²SCAN+rVV10", "program": "our DFT code", "energy_above_hull_meV_per_atom": 52, "magnetic_order": "none"}, "notes_on_the_results": {"notes": ["Part of Tl 6p lies far down, among the s bands, which pull its lower mark down to −11.7 eV, and can pull its centre too, which comes out at −4.29 eV, so neither is given as a value.", "Within 1.5 eV of the Fermi level the density of states, per eV and atom and averaged over about 0.1 eV, is highest (1.53) at the lower end of that range. Within 1.5 eV of the Fermi level it is lowest (0.039) at +0.10 eV.", "The remaining notes are on the crystal's structure and ground state.", "The crystal's strongest bonds, judged by their lengths, formed layers before its relaxation, and now form a three-dimensional network.", "The ground state's bands, in r²SCAN+rVV10, touch or overlap only slightly, and that functional can close a real gap."]}, "run_times": {"this_property": ["Our DFT code, r²SCAN+rVV10 single point with density of states (12 atoms, 6×6×6 k-mesh, 1,320-point k-mesh for the density of states): 53 s on 16 vCPUs (Intel Xeon)."]}}